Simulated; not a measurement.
{"formula": "Cu3SbS4", "space_group": "I-42m", "property": "dilute substitutional solute", "of": {"solute": "Se"}, "method": {"name": "r²SCAN supercell, relaxed in a fixed cell and corrected for its strain", "program": "dft", "known_error": "In pure non-magnetic metals, plain r²SCAN missed 22 measured heats of solution by 0.13 eV on average and up to 0.5, 32 changes of volume by 0.6 Å³ and up to 3.8, with transition metals' the worst, and 18 bindings with a vacancy by 0.07 eV and up to 0.2, and all three heats at saturation were 0.3 to 0.7 eV too high; no compound was checked."}, "notes": ["One atom of Se took the place of one of S or Sb or Cu in a supercell of 48 atoms that repeats every 10.0 Å, and the atoms were relaxed in the fixed cell. Each of four unlike sites was calculated.", "An element's sites are numbered in the order in which the structure lists them.", "The values leave out spin–orbit coupling.", "The remaining notes are on the crystal's structure and ground state.", "r²SCAN puts Cu's and Ag's filled d levels too high, so such a compound's gap is typically 0.6 to 1.1 eV too narrow, and can close."], "structure": {"cell": {"a": 5.373, "c": 10.735}, "sites": [["Cu", "2a", 0, 0, 0], ["Cu", "4d", 0, 0.5, 0.25], ["Sb", "2b", 0, 0, 0.5], ["S", "8i", 0.2383, 0.2383, 0.1317]], "relaxed_in": "r²SCAN", "starting_structure": "a measured one from the Crystallography Open Database"}, "values": {"replaces": "S", "heat_of_solution_from_its_element_eV": 0.2, "chemical_potential_of_the_replaced_atom_for_that_heat_from_its_element_eV": 0.0, "heat_of_solution_at_saturation_eV": 0.2, "change_of_volume_Å3_per_solute_atom": 6.0}, "ground_state": {"method": "r²SCAN", "program": "dft", "energy_above_hull_meV_per_atom": 15, "magnetic_order": "none"}, "notes_on_the_results": {"notes": ["Its heat of solution on S is 0.20 eV, counted from trigonal Se (space group P3_121). That is for the growth of the host that favours the solute most, with a chemical potential, counted from the element at 0 K, of 0.00 eV for S, in equilibrium with elemental S. The heat would be 0.86 eV on Sb, 1.73 eV on Cu1 and 2.05 eV on Cu2, in the growth that favours each. None of the compounds of Se that were calculated would form first in that growth, so the heat at saturation is the same. The higher the heat at saturation, the less dissolves.", "With the Se on S, relaxing moves the nearest atoms: 3 Cu by 0.14 Å outwards; 1 Sb by 0.05 Å outwards. The Se ends 0.05 Å off the site, and as nearest neighbours has 3 Cu at 2.41 Å and 1 Sb at 2.54 Å. By the cell's stress and the host's bulk modulus, each atom of Se would swell the crystal by 6.0 Å³, or 31% of a mean atom's volume. This state has no moments, and no run started with one on the solute.", "On Sb the Se would change the volume by −3.5 Å³, and has 4 S at 2.46 Å. On Cu1 it would change the volume by +12.7 Å³, ends 1.14 Å off the site, and has 2 S at 2.51 Å and 2 Sb at 2.81 Å. On Cu2 it would change the volume by +15.6 Å³, ends 1.02 Å off the site, and has 2 S at 2.24 to 2.27 Å.", "No site between the atoms was calculated. Each cell was relaxed again after the Se had been pushed 0.3 Å off its place, so that no symmetry could hold it. That gained no more than 0.02 eV. A lower form may still have been missed. Zero-point motion and the entropy of vibrations are left out."]}, "run_times": {"this_property": ["Choice of a supercell: 2 s on 16 vCPUs (Intel Xeon).", "r²SCAN single point (8 atoms, 1,050 k-points): 47 s on 16 vCPUs (AMD EPYC).", "r²SCAN single point, 10 runs: from 28 s (8 atoms, 1,050 k-points) to 4.2 min (48 atoms, 175 k-points) on 16 vCPUs (AMD EPYC), summing to 21 min.", "r²SCAN relaxation in a fixed cell, 12 runs (48 atoms, 3×3×3 k-mesh): from 45 s (4 steps) to 3.8 min (20 steps) on 16 vCPUs, summing to 20 min.", "Together these used 11 vCPU-hours.", "Its runs, timed or not, include those on the perfect crystal, but not any shared ones behind its elements' energies and its competing phases."]}}